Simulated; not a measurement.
{"formula": "Pd4S", "space_group": "P-42_1c", "property": "Bader charges", "method": {"name": "r²SCAN, with Bader's analysis of the density", "program": "our DFT code", "known_error": "In our tests on over 100 crystals, our DFT code's and VASP's mean charges of an element differed by 0.01 e in the median, and by about 0.3 e at most, in perchlorates, where our DFT code's match a calculation with all the electrons."}, "notes": ["A Bader charge is not an oxidation state: in a salt it's usually smaller, and in an alloy it also counts how the atoms share the space.", "Our own script averages the atoms' charges, and gives any maximum of the density on a bond between two like atoms of a non-metal or metalloid to those atoms.", "Electrons between the atoms, as in an electride, count as an atom's unless the density has a maximum there."], "structure": {"cell": {"a": 5.151, "c": 5.616}, "sites": [["Pd", "8e", 0.1485, 0.2678, 0.3422], ["S", "2a", 0, 0, 0]], "relaxed_in": "r²SCAN", "starting_structure": "a calculated one from the Materials Project"}, "values": {"mean_charges_e": {"Pd": 0.09, "S": -0.34}, "mean_basin_volumes_Å3": {"Pd": 15.4, "S": 12.7}}, "ground_state": {"method": "r²SCAN", "program": "our DFT code", "energy_above_hull_meV_per_atom": 0, "magnetic_order": "none"}, "run_times": {"this_property": ["Our DFT code, r²SCAN single point with Bader charges (10 atoms, 588 k-points): 19 s on 4 vCPUs (AMD EPYC)."]}}